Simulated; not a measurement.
{"formula": "YMgRhCu", "space_group": "F-43m", "property": "Bader charges", "method": {"name": "r²SCAN, with Bader's analysis of the density", "program": "our DFT code", "known_error": "In our tests on over 100 crystals, our DFT code's and VASP's mean charges of an element differed by 0.01 e in the median, and by about 0.3 e at most, in perchlorates, where our DFT code's match a calculation with all the electrons."}, "notes": ["A Bader charge is not an oxidation state: in a salt it's usually smaller, and in an alloy it also counts how the atoms share the space.", "Our own script averages the atoms' charges, and gives any maximum of the density on a bond between two like atoms of a non-metal or metalloid to those atoms.", "Electrons between the atoms, as in an electride, count as an atom's unless the density has a maximum there."], "structure": {"cell": {"a": 6.593}, "sites": [["Y", "4a", 0, 0, 0], ["Mg", "4b", 0.5, 0.5, 0.5], ["Rh", "4c", 0.25, 0.25, 0.25], ["Cu", "4d", 0.75, 0.75, 0.75]], "relaxed_in": "r²SCAN", "starting_structure": "a calculated one from the Alexandria database"}, "values": {"mean_charges_e": {"Y": 1.6, "Mg": 1.53, "Rh": -2.05, "Cu": -1.08}, "mean_basin_volumes_Å3": {"Y": 14.6, "Mg": 6.2, "Rh": 29.4, "Cu": 21.6}}, "ground_state": {"method": "r²SCAN", "program": "our DFT code", "energy_above_hull_meV_per_atom": 111, "magnetic_order": "none"}, "run_times": {"this_property": ["Our DFT code, r²SCAN single point with Bader charges (4 atoms, 14×14×14 k-mesh): 19 s on 4 vCPUs (Intel Xeon)."]}}